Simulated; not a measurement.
{"formula": "InGa3As4", "space_group": "P-43m", "property": "electric field gradients and quadrupole couplings", "method": {"name": "r²SCAN+rVV10", "program": "dft", "known_error": "In our tests on 74 crystals, 83 quadrupole couplings of various elements lay typically 10% from the measured ones, and within 25% four times in five, though small ones can be far off."}, "notes": ["The gradients are for atoms at rest. Vzz is the tensor's principal value of largest size. A coupling is the size of eQVzz/h, for the isotope's tabulated quadrupole moment Q (Stone, IAEA, INDC(NDS)-0833, 2021).", "Spin–orbit coupling is left out, which can move the gradients at and beside In. In our tests it moved some heavy elements' by next to nothing, and Bi's in Bi₂Se₃ by over half."], "caution": "The crystal's structure or ground state is in some doubt; see the notes after the results.", "structure": {"cell": {"a": 5.757}, "sites": [["In", "1a", 0, 0, 0], ["Ga", "3c", 0, 0.5, 0.5], ["As", "4e", 0.2596, 0.2596, 0.2596]], "relaxed_in": "r²SCAN+rVV10", "starting_structure": "an ordered model of a disordered alloy, made by putting other elements into a structure from the Materials Project or the Crystallography Open Database and relaxing it with the learned potential PET-OMat"}, "values": {"sites": {"In": {"Vzz_1e21_V_per_m2": 0.0}, "Ga": {"Vzz_1e21_V_per_m2": -1.23, "asymmetry": 0.0, "isotope": "69Ga", "quadrupole_coupling_size_MHz": 5.1, "highest_NQR_line_MHz": 2.55}, "As": {"Vzz_1e21_V_per_m2": -3.17, "asymmetry": 0.0, "Vzz_axis": "along ⟨111⟩ (towards a neighbouring In)", "isotope": "75As", "quadrupole_coupling_size_MHz": 23.8, "highest_NQR_line_MHz": 11.9}}}, "ground_state": {"method": "r²SCAN+rVV10", "program": "dft", "energy_above_hull_meV_per_atom": 20, "magnetic_order": "none"}, "notes_on_the_results": {"notes": ["Among the atoms of As, Vzz lies along 4 different directions.", "By Löwdin's projections, As's p orbital along the axis of Vzz holds 1.25 electrons, and the two across it 1.20 each on average. These counts move charge from anions to cations, so they compare only between sites with like neighbours, and to about 0.03 electron. In our tests an imbalance of under 0.2 electron followed the gradient poorly.", "The remaining notes are on the crystal's structure and ground state.", "At its size, the gap in r²SCAN+rVV10 is typically 20 to 40% too narrow, by our tests, and can be under half the real one."]}, "run_times": {"this_property": ["r²SCAN+rVV10 single point with electric field gradients (8 atoms, 256 k-points): 11 s on 4 vCPUs (AMD EPYC).", "r²SCAN+rVV10 single point (8 atoms, 256 k-points): 14 s on 4 vCPUs (AMD EPYC).", "Together these used 1.7 vCPU-minutes."]}}